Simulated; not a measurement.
{"formula": "MnGe2Cl6", "space_group": "C2/m", "property": "Bader charges", "method": {"name": "r²SCAN+U+rVV10 (U = 1.7 eV on Mn), with Bader's analysis of the density", "program": "our DFT code", "known_error": "In our tests on over 100 crystals, our DFT code's and VASP's mean charges of an element differed by 0.01 e in the median, and by about 0.3 e at most, in perchlorates, where our DFT code's match a calculation with all the electrons."}, "notes": ["Sites are numbered by element in the order of the structure's list, and are given only where an element's atoms differ by 0.05 e or more.", "A Bader charge is not an oxidation state: in a salt it's usually smaller, and in an alloy it also counts how the atoms share the space.", "Our own script averages the atoms' charges, and gives any maximum of the density on a bond between two like atoms of a non-metal or metalloid to those atoms.", "The remaining notes are on the crystal's structure and ground state.", "In our tests on five chlorides and bromides, the gap in r²SCAN with a U was up to 1.5 eV too narrow.", "r²SCAN+U+rVV10 can choose the wrong magnetic order, or give one to a crystal that really has none."], "caution": "The crystal's structure or ground state is in some doubt; see the notes after the results.", "values": {"mean_charges_e": {"Mn": 1.45, "Ge": 1.18, "Cl": -0.63}, "charges_of_unlike_sites_e": {"Cl1": -0.68, "Cl2": -0.58, "Cl3": -0.65}, "mean_basin_volumes_Å3": {"Mn": 11.4, "Ge": 17.5, "Cl": 27.4}}, "structure": {"cell": {"a": 13.597, "b": 3.792, "c": 8.187, "beta": 86.94}, "sites": [["Mn", "2a", 0, 0, 0], ["Ge", "4i", 0.3822, 0, 0.6471], ["Cl", "4i", -0.034, 0, 0.296], ["Cl", "4i", 0.2388, 0, 0.3227], ["Cl", "4i", 0.375, 0, 0.9487]], "relaxed_in": "r²SCAN+U+rVV10 (U = 1.7 eV on Mn)", "starting_structure": "a calculated one from the Alexandria database"}, "ground_state": {"method": "r²SCAN+U+rVV10", "program": "our DFT code", "energy_above_hull_meV_per_atom": 37, "magnetic_order": "antiferromagnetic"}, "notes_on_the_results": {"notes": ["The remaining notes are on the crystal's structure and ground state.", "The crystal's relaxation moved far from the starting structure."]}, "run_times": {"this_property": ["Our DFT code, r²SCAN+U+rVV10 single point with Bader charges (18 atoms, 120 k-points, spin-polarised): 45 s on 16 vCPUs (Intel Xeon)."]}}